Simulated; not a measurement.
{"formula": "NiPd8Pt2", "space_group": "C2/m", "property": "Bader charges", "method": {"name": "r²SCAN, with Bader's analysis of the density", "program": "our DFT code", "known_error": "In our tests on over 100 crystals, our DFT code's and VASP's mean charges of an element differed by 0.01 e in the median, and by about 0.3 e at most, in perchlorates, where our DFT code's match a calculation with all the electrons."}, "notes": ["Sites are numbered by element in the order of the structure's list, and are given only where an element's atoms differ by 0.05 e or more.", "A Bader charge is not an oxidation state: in a salt it's usually smaller, and in an alloy it also counts how the atoms share the space.", "Our own script averages the atoms' charges, and gives any maximum of the density on a bond between two like atoms of a non-metal or metalloid to those atoms.", "Electrons between the atoms, as in an electride, count as an atom's unless the density has a maximum there.", "The values leave out spin–orbit coupling.", "The remaining notes are on the crystal's structure and ground state.", "r²SCAN can give a metal moments that are too large, or that the real one lacks, and can choose the wrong order."], "values": {"mean_charges_e": {"Ni": 0.41, "Pd": -0.01, "Pt": -0.18}, "charges_of_unlike_sites_e": {"Pd1": 0.01, "Pd2": 0.01, "Pd3": 0.0, "Pd4": -0.05}, "mean_basin_volumes_Å3": {"Ni": 11.2, "Pd": 14.7, "Pt": 16.5}}, "structure": {"cell": {"a": 14.063, "b": 3.897, "c": 6.111, "beta": 104.84}, "sites": [["Ni", "2a", 0, 0, 0], ["Pd", "4i", 0.0887, 0, 0.4432], ["Pd", "4i", 0.18, 0, 0.9081], ["Pd", "4i", 0.3658, 0, 0.823], ["Pd", "4i", 0.4561, 0, 0.268], ["Pt", "4i", 0.2748, 0, 0.3666]], "relaxed_in": "r²SCAN", "starting_structure": "a calculated one from the Alexandria database"}, "ground_state": {"method": "r²SCAN", "program": "our DFT code", "energy_above_hull_meV_per_atom": 28, "magnetic_order": "ferromagnetic"}, "run_times": {"this_property": ["Our DFT code, r²SCAN single point with Bader charges (11 atoms, 600 k-points, spin-polarised): 1.8 min on 16 vCPUs (Intel Xeon)."]}}